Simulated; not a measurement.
{"formula": "RbScGeCl6", "space_group": "P312", "property": "orbital make-up of the electronic states", "method": {"name": "r²SCAN+rVV10, with Löwdin's projections of the states", "program": "our DFT code", "known_error": "In our tests on 61 crystals, our DFT code and VASP agreed within 0.05 eV on a centre and 1 point on a share nine times in ten, but another choice of orbitals often changes a share by 10 to 60% of itself, and typically moves a centre by 0.1 eV, or by 0.3 for an early metal's d and 0.7 for a metal's p."}, "notes": ["Our DFT code projects the states on free atoms' orbitals, made orthogonal by Löwdin's method, and our own script averages over energy, so counts and shares are approximate.", "A shell's centre is the mean energy of the middle 80% of its filled states, over all its element's atoms, and its marks are the means around their 10% and 90% points. Its count includes its share of the bonds, so a formally empty shell has one too.", "Energies are from the valence-band top, and states are counted down to −17 eV. A shell may have gaps between its marks, so its centre is a mean and needn't be a level. Weight in a distant band can pull a mark far out, and the centre too.", "The shares of the highest filled and the lowest empty state are means over any states that are degenerate with them. Those within 0.3 eV can differ, since a flatter band nearby can outweigh that state.", "The rest of the states lies in shells that aren't named, such as most elements' outer s, or in no orbital, as between the atoms. Most metals' empty p shells aren't projected on, so their neighbours' counts and shares take in part of that weight.", "The d shell of Sc is wide enough to take in part of the neighbours' states, so its weight in the filled states can be too high.", "These states are calculated without spin–orbit coupling, which would split Rb 4p.", "The remaining notes are on the crystal's structure and ground state.", "The gap of a halide in r²SCAN+rVV10 is typically 25 to 35% too narrow, by our tests."], "structure": {"cell": {"a": 6.716, "c": 7.004}, "sites": [["Rb", "1a", 0, 0, 0], ["Sc", "1d", "1/3", "2/3", 0.5], ["Ge", "1f", "2/3", "1/3", 0.5], ["Cl", "6l", 0.0175, 0.38, 0.293]], "relaxed_in": "r²SCAN+rVV10", "starting_structure": "a calculated one from the Alexandria database"}, "values": {"filled_shells": {"Rb 4p": {"electrons_per_atom": 6.0, "centre_eV": -9.35, "lower_mark_eV": -9.4, "upper_mark_eV": -9.3}, "Sc 3d": {"electrons_per_atom": 1.5, "centre_eV": null, "lower_mark_eV": null, "upper_mark_eV": -1.6}, "Ge 4s": {"electrons_per_atom": 2.0, "centre_eV": -5.32, "lower_mark_eV": -8.8, "upper_mark_eV": 0.0}, "Ge 4p": {"electrons_per_atom": 1.5, "centre_eV": null, "lower_mark_eV": null, "upper_mark_eV": -2.5}, "Cl 3p": {"electrons_per_atom": 5.5, "centre_eV": -2.38, "lower_mark_eV": -3.7, "upper_mark_eV": -1.3}}, "shares_within_0.3_eV_of_the_valence_band_top_percent": {"Cl 3p": 66, "Ge 4s": 28, "Sc 3d": 4, "the rest": 2}, "shares_within_0.3_eV_of_the_conduction_band_bottom_percent": {"Sc 3d": 85, "Cl 3p": 8, "Ge 4p": 3, "the rest": 3}, "shares_of_the_highest_filled_state_percent": {"Cl 3p": 67, "Ge 4s": 28, "Sc 3d": 3, "the rest": 1}, "shares_of_the_lowest_empty_state_percent": {"Sc 3d": 86, "Cl 3p": 6, "Ge 4p": 4, "the rest": 4}}, "ground_state": {"method": "r²SCAN+rVV10", "program": "our DFT code", "energy_above_hull_meV_per_atom": 39, "magnetic_order": "none"}, "notes_on_the_results": {"notes": ["Part of Sc 3d lies far down, among the s bands, which pull its lower mark down to −11.6 eV, and can pull its centre too, which comes out at −3.39 eV, so neither is given as a value.", "Part of Ge 4p lies far down, among the s bands, which pull its lower mark down to −14.6 eV, and can pull its centre too, which comes out at −5.08 eV, so neither is given as a value.", "The highest energy at which Rb 4p holds most of the states is −9.33 eV, and the next band begins 2.10 eV above that."]}, "run_times": {"this_property": ["Our DFT code, r²SCAN+rVV10 single point with density of states (9 atoms, 100 k-points, 800-point k-mesh for the density of states): 22 s on 16 vCPUs (Intel Xeon)."]}}